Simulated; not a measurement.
{"series": "Core levels after adsorption of fluorinating gases on bare C54-TiSi₂(001)", "what_changes": "the gas", "about": "These values are gathered from the members' own records, and the series may have further members that aren't given here. A pair of members is compared in the methods that have both. The methods disagree on it if two put it in opposite orders, each by more than any stated margin, and it's otherwise too close to tell if one is within that margin. Signs are counted likewise. A percentage is null where the mean size is within the margin. Agreement between methods doesn't show that they're right.", "quantities": [{"quantity": "F 1s binding energy from the Fermi level, in eV", "methods_and_checks": ["Plane-wave PAW DFT in VASP 6.6.1, as the difference of total energies with and without a core hole, corrected on a surface for the hole's periodic images. Each functional takes the same structure, which r²SCAN+rVV10 in our DFT code relaxed, mostly from a learned potential's proposal. Each element's binding energies are tied to one measured line, so the functionals' agreement on their size shows little, and it's their changes between members that test them. The runs have a frozen core, and on our test molecules r²SCAN's 2p shifts of Al, Si, P and S were on average 6 to 7% larger than all-electron PySCF's, by up to 0.6 eV, and some metals' were off by as large a share or more. A small shift whose initial- and final-state parts nearly cancel can be off by a larger one. A member with unlike atoms of an element gives the sort that its note names. Unless the quantity names an element, that atom can be of another element from one member to the next, as the one that binds comes first. Outside metals each face has its own zero, its vacuum level, so a change of binding energy between faces includes that of their potentials, and spectra wouldn't show it as it stands. Members can differ in their site and coverage, and their own records have the known errors."], "members": [{"member": "HF", "note": "1s of F in HF, bonded to H, and to Ti of the surface; its sort is unchecked against measurements", "r²SCAN": 686.78, "RPBE": 686.63, "PBEsol": 686.68}, {"member": "NF3", "note": "1s of F in NF3, bonded to N; its sort is unchecked against measurements", "r²SCAN": 686.74, "RPBE": 686.62, "PBEsol": 686.68}], "agreement": {"margin": 0.1, "all methods": {"on_each_member's_sign": {"agree": 2, "disagree": 0}, "on_each_pair's_order": {"agree": 0, "disagree": 0, "too_close_to_tell": 1}}, "RPBE against r²SCAN": {"on_each_member's_sign": {"agree": 2, "disagree": 0}, "on_each_pair's_order": {"agree": 0, "disagree": 0, "too_close_to_tell": 1}, "mean_difference": -0.135, "mean_absolute_difference_as_percent_of_the_mean_size": 0.0, "mean_absolute_difference_in_changes_between_members_as_percent_of_their_mean_size": null}, "PBEsol against r²SCAN": {"on_each_member's_sign": {"agree": 2, "disagree": 0}, "on_each_pair's_order": {"agree": 0, "disagree": 0, "too_close_to_tell": 1}, "mean_difference": -0.08, "mean_absolute_difference_as_percent_of_the_mean_size": 0.0, "mean_absolute_difference_in_changes_between_members_as_percent_of_their_mean_size": null}}}, {"quantity": "shift of the named atom's line from the free molecule's, in eV", "methods_and_checks": ["Plane-wave PAW DFT in VASP 6.6.1, as the difference of total energies with and without a core hole, corrected on a surface for the hole's periodic images. Each functional takes the same structure, which r²SCAN+rVV10 in our DFT code relaxed, mostly from a learned potential's proposal. Each element's binding energies are tied to one measured line, so the functionals' agreement on their size shows little, and it's their changes between members that test them. The runs have a frozen core, and on our test molecules r²SCAN's 2p shifts of Al, Si, P and S were on average 6 to 7% larger than all-electron PySCF's, by up to 0.6 eV, and some metals' were off by as large a share or more. A small shift whose initial- and final-state parts nearly cancel can be off by a larger one. A member with unlike atoms of an element gives the sort that its note names. Unless the quantity names an element, that atom can be of another element from one member to the next, as the one that binds comes first. Outside metals each face has its own zero, its vacuum level, so a change of binding energy between faces includes that of their potentials, and spectra wouldn't show it as it stands. Members can differ in their site and coverage, and their own records have the known errors."], "members": [{"member": "HF", "note": "1s of F in HF, bonded to H, and to Ti of the surface; counted from free HF's F bonded to H; its sort is unchecked against measurements", "r²SCAN": -3.77, "RPBE": -4.02, "PBEsol": -3.79}, {"member": "NF3", "note": "1s of N in NF3, bonded to 3 F, and to Ti of the surface; counted from free NF3's N bonded to 3 F; its sort is unchecked against measurements", "r²SCAN": -5.22, "RPBE": -5.39, "PBEsol": -5.32}], "agreement": {"margin": 0.1, "all methods": {"on_each_member's_sign": {"agree": 2, "disagree": 0}, "on_each_pair's_order": {"agree": 1, "disagree": 0}}, "RPBE against r²SCAN": {"on_each_member's_sign": {"agree": 2, "disagree": 0}, "on_each_pair's_order": {"agree": 1, "disagree": 0}, "mean_difference": -0.21, "mean_absolute_difference_as_percent_of_the_mean_size": 4.7, "mean_absolute_difference_in_changes_between_members_as_percent_of_their_mean_size": 5.5}, "PBEsol against r²SCAN": {"on_each_member's_sign": {"agree": 2, "disagree": 0}, "on_each_pair's_order": {"agree": 1, "disagree": 0}, "mean_difference": -0.06, "mean_absolute_difference_as_percent_of_the_mean_size": 1.3, "mean_absolute_difference_in_changes_between_members_as_percent_of_their_mean_size": 5.5}}}, {"quantity": "shift from the substrate's own line, of a surface atom that the species has changed, in eV", "methods_and_checks": ["Plane-wave PAW DFT in VASP 6.6.1, as the difference of total energies with and without a core hole, corrected on a surface for the hole's periodic images. Each functional takes the same structure, which r²SCAN+rVV10 in our DFT code relaxed, mostly from a learned potential's proposal. Each element's binding energies are tied to one measured line, so the functionals' agreement on their size shows little, and it's their changes between members that test them. The runs have a frozen core, and on our test molecules r²SCAN's 2p shifts of Al, Si, P and S were on average 6 to 7% larger than all-electron PySCF's, by up to 0.6 eV, and some metals' were off by as large a share or more. A small shift whose initial- and final-state parts nearly cancel can be off by a larger one. A member with unlike atoms of an element gives the sort that its note names. Unless the quantity names an element, that atom can be of another element from one member to the next, as the one that binds comes first. Outside metals each face has its own zero, its vacuum level, so a change of binding energy between faces includes that of their potentials, and spectra wouldn't show it as it stands. Members can differ in their site and coverage, and their own records have the known errors."], "members": [{"member": "HF", "note": "2p3/2 of surface Ti bonded to 8 Si, and to F of the species; its sort is unchecked against measurements", "r²SCAN": 0.65, "RPBE": 0.6, "PBEsol": 0.6}, {"member": "NF3", "note": "2p3/2 of surface Ti bonded to 8 Si, and to N of the species; its sort is unchecked against measurements", "r²SCAN": 0.4, "RPBE": 0.38, "PBEsol": 0.39}], "agreement": {"margin": 0.1, "all methods": {"on_each_member's_sign": {"agree": 2, "disagree": 0}, "on_each_pair's_order": {"agree": 1, "disagree": 0}}, "RPBE against r²SCAN": {"on_each_member's_sign": {"agree": 2, "disagree": 0}, "on_each_pair's_order": {"agree": 1, "disagree": 0}, "mean_difference": -0.035, "mean_absolute_difference_as_percent_of_the_mean_size": 6.7, "mean_absolute_difference_in_changes_between_members_as_percent_of_their_mean_size": 12.0}, "PBEsol against r²SCAN": {"on_each_member's_sign": {"agree": 2, "disagree": 0}, "on_each_pair's_order": {"agree": 1, "disagree": 0}, "mean_difference": -0.03, "mean_absolute_difference_as_percent_of_the_mean_size": 5.7, "mean_absolute_difference_in_changes_between_members_as_percent_of_their_mean_size": 16.0}}}]}